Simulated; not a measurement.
{"formula": "SrMnPtO6", "space_group": "P312", "property": "lattice thermal conductivity", "of": {"temperature_K": 600}, "method": {"name": "the phonons' Boltzmann equation with three-phonon, four-phonon and isotope scattering but none by spins, and wave-like tunnelling between branches, on forces from r²SCAN", "program": "The DFT code, phono3py 4.13 and FourPhonon 1.3, with our own scripts for the force constants", "known_error": "In our test of r²SCAN near 300 K on 44 crystals that are bonded in three dimensions, it lay typically 13% above single crystals' measured values and 50% above polycrystals', and one in ten was off by a factor of 2. None of those was a metal or a magnet, or held hydrogen."}, "notes": ["The crystal is taken as perfectly ordered, and any mixing of its elements on one kind of site, as in a solid solution, would usually lower the conductivity, and greatly if their masses differ widely.", "The conductivity is a mean over directions, for the perfect lattice as it is at 0 K, whether or not that survives to this temperature.", "The force constants were fitted to the forces in 78 randomly displaced supercells, without the long-range forces of Born charges, for which the crystal's gap in r²SCAN is too narrow.", "The forces are those of the antiferromagnetic state that was calculated, at 0 K. Heat that the spins carry is left out, and so is their scattering of phonons. That scattering would lower the lattice's part, above all where the spins are disordered. In our test at 300 K, MnF₂, MnO and MnTe, and NiO and Fe₂O₃ with a U, came out at 0.7 to 1.4 times their measured conductivities, but Cr₂O₃ at 3.4 times.", "The strongest bonds set the cubic forces' share, which says little of a loosely held atom.", "The carriers' medians are weighted by the heat that each mode carries, and that of the free path needn't be the product of the other two. These medians follow whichever modes still carry the heat, so more scattering can raise them.", "The carriers' speed along a direction is only its part that way, and the figures that name no direction are of the mean.", "Branches are counted from the lowest at each wavevector.", "The phonons' mesh has 1,089 wavevectors, and a listed mode's share of the heat is that of all its equivalent wavevectors together. The modes nearest Γ also stand for the longer waves that the mesh misses, so their shares, and those of the lowest frequencies, depend on the mesh.", "Tunnelling between branches is in the conductivity, and is left out of the shares of the heat and of the medians.", "The heat capacity and the diffusivity too are the vibrations' alone.", "Wavevectors q are in the reciprocal axes of the conventional cell.", "The values leave out spin–orbit coupling.", "The remaining notes are on the crystal's structure and ground state.", "With spin–orbit coupling a gap in r²SCAN is usually too narrow, so it needn't be nearer the real one than the gap without.", "The magnetic orders were compared without spin–orbit coupling, which is strong on Pt, and can change which is lowest.", "r²SCAN can choose the wrong magnetic order, or give one to a crystal that really has none."], "caution": "The crystal's structure or ground state is in some doubt; see the notes after the results.", "values": {"conductivity_W_per_m_K": 3.0, "conductivity_by_axis_W_per_m_K": {"a": 3.7, "b": 3.7, "c": 1.7}, "isotopically_pure_conductivity_W_per_m_K": 3.0, "conductivity_in_100_nm_grains_W_per_m_K": 2.5, "conductivity_by_axis_within_one_100_nm_grain_W_per_m_K": {"a": 3.1, "b": 3.1, "c": 1.4}, "frequency_below_which_heat_is_carried_in_100_nm_grains_cm-1": {"50%": 70, "90%": 214}, "percent_of_heat_by_the_lowest_three_branches_in_100_nm_grains": 75, "lattice_thermal_diffusivity_mm2_per_s": 1.0, "isochoric_heat_capacity_MJ_per_m3_K": 2.88, "heat_carriers": {"median_free_path_nm": 9.6, "median_speed_km_per_s": 2.4, "median_lifetime_ps": 4.2, "percent_of_heat_capacity_that_carries_half_the_heat": 1.9}, "heat_carriers_along_the_best_direction": {"median_speed_km_per_s": 2.0, "median_lifetime_ps": 4.1, "percent_of_heat_capacity_that_carries_half_the_heat": 1.2}, "heat_carriers_along_the_worst_direction": {"median_speed_km_per_s": 1.6, "median_lifetime_ps": 5.4, "percent_of_heat_capacity_that_carries_half_the_heat": 0.56}, "frequency_below_which_heat_is_carried_cm-1": {"50%": 65, "90%": 192}, "percent_of_heat_by_frequency_cm-1": {"0 to 50": 34, "50 to 100": 44, "100 to 150": 7, "150 to 200": 5, "200 to 250": 1, "250 to 300": 3, "over 300": 5}, "percent_of_heat_by_branch": {"1": 23, "2": 26, "3": 30, "4": 2, "5": 1, "6": 4, "7 to 27": 14}, "modes_that_carry_the_most_heat": [{"branch": 3, "at": "q = (1/11, 0, 0)", "equivalent_wavevectors": 6, "frequency_cm-1": 41, "speed_km_per_s": 5.9, "lifetime_ps": 20, "percent_of_heat": 8.2}, {"branch": 3, "at": "q = (1/11, 0, 1/9)", "equivalent_wavevectors": 12, "frequency_cm-1": 49, "speed_km_per_s": 5.3, "lifetime_ps": 5.7, "percent_of_heat": 3.5}, {"branch": 2, "at": "q = (1/11, 0, 1/9)", "equivalent_wavevectors": 12, "frequency_cm-1": 27, "speed_km_per_s": 2.7, "lifetime_ps": 19, "percent_of_heat": 3.0}, {"branch": 3, "at": "q = (0, 0, 1/9)", "equivalent_wavevectors": 2, "frequency_cm-1": 29, "speed_km_per_s": 4.1, "lifetime_ps": 32, "percent_of_heat": 2.4}, {"branch": 1, "at": "q = (1/11, 0, 1/9)", "equivalent_wavevectors": 12, "frequency_cm-1": 24, "speed_km_per_s": 3.1, "lifetime_ps": 9.8, "percent_of_heat": 2.1}, {"branch": 3, "at": "q = (2/11, 0, 1/9)", "equivalent_wavevectors": 12, "frequency_cm-1": 82, "speed_km_per_s": 4.9, "lifetime_ps": 4.8, "percent_of_heat": 1.9}, {"branch": 3, "at": "q = (1/11, 1/11, 0)", "equivalent_wavevectors": 6, "frequency_cm-1": 69, "speed_km_per_s": 5.4, "lifetime_ps": 6.9, "percent_of_heat": 1.9}, {"branch": 2, "at": "q = (1/11, 1/11, 0)", "equivalent_wavevectors": 6, "frequency_cm-1": 35, "speed_km_per_s": 3.1, "lifetime_ps": 16, "percent_of_heat": 1.4}], "heat_capacity_weighted_anharmonic_linewidth_percent_of_frequency": 3.1, "cubic_forces_at_classical_thermal_displacements_percent_of_harmonic": 21, "four_phonon_percent_of_heat_carrying_phonons_scattering": 12, "tunnelling_percent_of_conductivity": 9}, "structure": {"cell": {"a": 5.086, "c": 5.348}, "sites": [["Sr", "1a", 0, 0, 0], ["Mn", "1d", "1/3", "2/3", 0.5], ["Pt", "1f", "2/3", "1/3", 0.5], ["O", "6l", 0.0113, 0.3863, 0.6979]], "relaxed_in": "r²SCAN", "starting_structure": "a calculated one from the Alexandria database"}, "ground_state": {"method": "r²SCAN", "program": "dft", "energy_above_hull_meV_per_atom": 73, "magnetic_order": "antiferromagnetic"}, "notes_on_the_results": {"notes": ["The conductivity would be 13% higher without four-phonon scattering, and unchanged in the relaxation-time approximation.", "Our own correction for the longest sound waves, which phono3py's mesh samples poorly, gives 9% of the conductivity.", "The grains' walls are taken to scatter every phonon. The conductivity in grains includes 0.28 W/(m K) of tunnelling, which was calculated again with the walls' scattering added to the modes' widths. The values by axis within one grain include tunnelling.", "Tunnelling isn't calculated again for the mean values without four-phonon scattering and with one isotope of each element, but is held at 0.28 W/(m K).", "By the fitted force constants, the lowest optical mode at Γ is 119 cm⁻¹, moving the atoms mostly perpendicular to c, with 79% of its kinetic energy on Sr and 12% on Pt; and the lowest mode of the waves that double the cell, at L, is 43 cm⁻¹, moving the atoms mostly perpendicular to c, with 36% of its kinetic energy on Pt, 32% on Sr, 22% on O and 10% on Mn. A mode can be low because its atoms are heavy, so these shares needn't show which atom is held most loosely.", "A separate calculation of its harmonic spectrum, by frozen waves, found no imaginary mode at its own wavevectors.", "The remaining notes are on the crystal's structure and ground state.", "Against the structure on which the magnetic orders were first compared, the lowest one's relaxation strains the crystal by up to 1.9% and shifts atoms by up to 0.08 Å.", "Without a U, the gap in r²SCAN of a compound with moments on an open d shell can be several times too narrow."]}, "run_times": {"this_property": ["Drawing of randomly displaced supercells: 2 s on 4 vCPUs (AMD EPYC).", "r²SCAN single point, 82 runs (spin-polarised): from 30 s (54 atoms, 18 k-points) to 3.0 min (90 atoms, 36 k-points) on 16 vCPUs, summing to 99 min.", "phono3py and FourPhonon, phonon Boltzmann transport with three-phonon scattering and randomly sampled four-phonon processes, after a fit of force constants to given forces (9 atoms, 1,089 three-phonon q-points): 5.5 min on 16 vCPUs (AMD EPYC).", "Together these used 28 vCPU-hours."]}}